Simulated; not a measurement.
{"formula": "Li4CuNi3O8", "space_group": "C2/m", "property": "magnetic ordering temperature, exchange couplings and magnons", "method": {"name": "r²SCAN+U (U = 3 eV on Cu and 2.4 eV on Ni) fit to collinear orders' energies, with a classical Monte Carlo", "program": "The DFT code and UppASD 6.0.2", "known_error": "On oxides and fluorides with a U it was mostly too low, and came within a quarter of the measured ordering temperature for 7 of 9 in our first test but only 1 of 11 in a second, where it gave 0.1 to 2 times the measured one, and it was far too high for a ferromagnetic iodide."}, "notes": ["The couplings are from the energies of collinear orders, with the relaxed crystal held. 25 runs were made, in cells of up to 32 atoms. The k-meshes have 64 to 135 points.", "In a ferrimagnet the Curie–Weiss temperature describes only the susceptibility far above the transition, and says little about the transition itself.", "The Curie–Weiss temperature is much rougher than an ordering temperature, and can have the wrong sign where couplings compete.", "A coupling's neighbours are the number of such pairs that an atom of its first site has, on average.", "With the same couplings, quantum spins S would have mean-field and Curie–Weiss temperatures (S + 1)/S times as large as these classical ones.", "With a U the couplings and magnons may still be too strong. Classical spins order too low, which can hide that in the temperature.", "An element's sites are numbered as they come in the structure.", "The remaining notes are on the crystal's structure and ground state.", "In our tests on oxides, the gap in r²SCAN with a U missed measured ones by 0.5 eV on average, and was about as often too wide as too narrow.", "r²SCAN+U can choose the wrong magnetic order, or give one to a crystal that really has none."], "caution": "Some of these results are doubtful; see the notes after them.", "structure": {"cell": {"a": 10.363, "b": 5.507, "c": 5.653, "beta": 122.24}, "sites": [["Li", "2a", 0, 0, 0], ["Li", "2b", 0, 0.5, 0], ["Li", "4f", 0.25, 0.25, 0.5], ["Cu", "2c", 0, 0, 0.5], ["Ni", "2d", 0, 0.5, 0.5], ["Ni", "4e", 0.25, 0.25, 0], ["O", "4i", 0.2544, 0, 0.2356], ["O", "4i", 0.2733, 0, 0.7995], ["O", "8j", 0.0044, 0.2447, 0.7276]], "relaxed_in": "r²SCAN+U (U = 3 eV on Cu and 2.4 eV on Ni)", "starting_structure": "a calculated one from the Materials Project"}, "values": {"curie_temperature_K": 17, "mean_field_temperature_K": 25, "curie_weiss_temperature_K": 2.9, "model_keeps_the_order": true, "magnon_bandwidth_meV": 26, "spin_wave_stiffness_meV_Å2": 81, "exchange_stiffness_pJ_per_m": 0.24, "mean_spins_with_what_they_induce_μB": {"Ni1": 1.0, "Ni2": 1.0}, "chief_couplings": [{"pair": "Ni2–Ni2", "distance_Å": 2.75, "neighbours": 2, "spins": "parallel", "J_meV": 1.77}, {"pair": "Ni2–Ni2", "distance_Å": 5.25, "neighbours": 2, "spins": "parallel", "J_meV": -0.12}, {"pair": "Ni2–Ni2", "distance_Å": 5.51, "neighbours": 2, "spins": "parallel", "J_meV": -0.36}, {"pair": "Ni2–Ni2", "distance_Å": 5.87, "neighbours": 2, "spins": "parallel", "J_meV": 0.6}, {"pair": "Ni2–Ni2", "distance_Å": 5.93, "neighbours": 2, "spins": "parallel", "J_meV": 0.31}, {"pair": "Ni1–Ni2", "distance_Å": 2.96, "neighbours": 4, "spins": "opposed", "J_meV": -1.07}, {"pair": "Ni1–Ni1", "distance_Å": 5.87, "neighbours": 4, "spins": "parallel", "J_meV": 0.49}]}, "ground_state": {"method": "r²SCAN+U", "program": "dft", "energy_above_hull_meV_per_atom": 37, "magnetic_order": "ferrimagnetic"}, "notes_on_the_results": {"notes": ["They are fitted to E = −Σ J e·e over pairs of unit vectors, so a positive J favours parallel spins. There are 16 couplings, out to 5.9 Å, which take in those of longer bonds. Of the couplings, 9 are too small to tell from none, and taken as none. The fit misses the energies by 0.12 meV per spin, where those energies span 5.8 meV per spin. So large a misfit could hide weak couplings that matter, so the results are rough.", "All of one atom's couplings add up to: Ni1 +6.26, Ni2 +6.54 meV. In such a sum each counts as positive where it favours this order. In the model, parallel spins lie 2.9 meV per spin above this order, with the structure held.", "In the model this order is stable against every small turn, so no spiral, canting or other order lies lower.", "The magnons are from linear spin-wave theory without anisotropy. Their stiffness is the geometric mean of three principal values that run from 54 to 140 meV Å²."]}, "run_times": {"this_property": ["r²SCAN+U single point, 25 runs (spin-polarised): from 13 s (16 atoms, 135 k-points) to 1.8 min (32 atoms, 75 k-points) on 16 vCPUs (Intel Xeon), summing to 17 min.", "UppASD, classical Heisenberg Monte Carlo temperature scan with the model's ground state and spin waves (3 spins and 16 couplings per cell, supercells of some thousands of spins): 16 s on 16 vCPUs (AMD EPYC).", "Together these used 4.5 vCPU-hours."]}}